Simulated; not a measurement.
{"formula": "Sc3MnPd12", "space_group": "P4/mmm", "property": "relaxed structure and formation energy", "method": {"name": "r²SCAN", "program": "dft", "known_error": "On magnetic metals in our tests, it missed measured formation enthalpies by 0.08 eV per atom and volumes by 2% on average. Its competing phases and elements may have used any of our builds. Put on one zero, their energies agreed within 0.13 meV per atom in nine of ten, but about one magnetic run in fifty ended in another state."}, "notes": ["A learned potential took the relaxation's first steps, and DFT finished it. No distortion of lower symmetry was looked for, except any that an order of spins or orbitals brings, so the crystal may be unstable against one.", "The hull is built from a list of measured and predicted phases of these elements, in the same method. Most of those were relaxed by a learned potential and then loosely by DFT, which in a few left the potential's cell as it was.", "In our tests the cohesive energies of 22 transition metals missed by 0.4 eV per atom on average, and a compound carries its elements' errors in proportion.", "The states at the Fermi level are averaged over about 0.1 eV.", "A label such as Sc1 counts that element's sites, in the structure's order.", "The formation energy is relative to hcp Sc (ferromagnetic in r²SCAN, unlike the real metal; the moments lower that metal by about 40 meV per Sc atom), antiferromagnetic δ-Mn (lower in r²SCAN than its usual form) and fcc Pd (ferromagnetic in r²SCAN, unlike the real metal; the moments lower that metal by about 10 meV per Pd atom).", "Our list of phases has no other structure of this formula, so none was compared.", "r²SCAN can give a metal moments that are too large, or that the real one lacks, and can choose the wrong order."], "caution": "Some of these results are doubtful; see the notes after them.", "structure": {"cell": {"a": 3.958, "c": 15.817}, "sites": [["Sc", "1a", 0, 0, 0], ["Sc", "2g", 0, 0, 0.2525], ["Mn", "1b", 0, 0, 0.5], ["Pd", "1c", 0.5, 0.5, 0], ["Pd", "1d", 0.5, 0.5, 0.5], ["Pd", "2h", 0.5, 0.5, 0.252], ["Pd", "4i", 0, 0.5, 0.1261], ["Pd", "4i", 0, 0.5, 0.3781]], "relaxed_in": "r²SCAN", "before_relaxation": {"source": "a calculated one from the Alexandria database", "space_group": "P4/mmm", "cell": {"a": 3.988, "c": 15.936}, "sites": [["Sc", "1a", 0, 0, 0], ["Sc", "2g", 0, 0, 0.2529], ["Mn", "1b", 0, 0, 0.5], ["Pd", "1c", 0.5, 0.5, 0], ["Pd", "1d", 0.5, 0.5, 0.5], ["Pd", "2h", 0.5, 0.5, 0.2528], ["Pd", "4i", 0, 0.5, 0.1265], ["Pd", "4i", 0, 0.5, 0.379]]}}, "values": {"formation_energy_eV_per_atom": -0.735, "energy_above_hull_meV_per_atom": 6, "cohesive_energy_eV_per_atom": 4.77, "band_gap_eV": 0.0, "states_at_fermi_level_per_eV_per_atom": 0.71, "unenhanced_sommerfeld_coefficient_mJ_per_K2_per_mol_of_atoms": 1.68, "density_g_per_cm3": 9.83, "volume_Å3_per_atom": 15.49, "magnetic_order": "ferromagnetic", "kind_of_order_is_decided_in_this_method": false, "net_moment_μB_per_formula_unit": 4.56, "dimensions_of_bonding": 3, "is_polar": false, "nearest_neighbours_Å": {"Mn–Pd": 2.76, "Pd–Pd": 2.76, "Sc–Pd": 2.8}, "neighbours": {"Sc1 and Sc2": "12 Pd at 2.80 to 2.81 Å [cuboctahedron]", "Mn": "12 Pd (8 at 2.76 and 4 at 2.80 Å) [cuboctahedron]", "Pd1, Pd3 and Pd4": "4 Sc at 2.80 to 2.81 Å and 8 Pd at 2.80 to 2.81 Å [cuboctahedron]", "Pd2": "8 Pd at 2.76 Å and 4 Mn at 2.80 Å [cuboctahedron]", "Pd5": "2 Mn at 2.76 Å, 8 Pd (2 at 2.76, 4 at 2.80 and 2 at 2.81 Å) and 2 Sc at 2.80 Å [cuboctahedron]"}, "shortest_distances_of_other_pairs_Å": {"Sc–Mn": 3.92, "Sc–Sc": 3.96, "Mn–Mn": 3.96}, "lowest_mixture_of_other_formulas": [{"formula": "ScPd3", "space_group": "Pm-3m", "share_of_atoms": 0.75, "formation_energy_eV_per_atom": -0.867, "structure_is_from": "the Materials Project"}, {"formula": "MnPd3", "space_group": "I4/mmm", "share_of_atoms": 0.25, "formation_energy_eV_per_atom": -0.364, "structure_is_from": "the Materials Project"}], "energy_above_that_mixture_meV_per_atom": 6}, "notes_on_the_results": {"notes": ["The relaxed crystal is itself among the listed phases, one from Alexandria.", "The magnetic order is undecided, since the lowest states are too close to rank with confidence."]}, "run_times": {"relaxation_and_ground_state": ["The learned potential PET-OMat, first guess at the structure, which DFT may not use (16 atoms): 13 s on 4 vCPUs (AMD EPYC).", "r²SCAN single point (16 atoms, 32 k-points, spin-polarised): 16 s on 4 vCPUs (Intel Xeon).", "r²SCAN single point, 12 runs (spin-polarised): from 10 s (16 atoms, 196 k-points, light settings) to 2.5 min (16 atoms, 1,152 k-points) on 16 vCPUs, summing to 9.0 min.", "r²SCAN relaxation (16 atoms, 196 k-points, spin-polarised, 5 steps): 18 s on 16 vCPUs (AMD EPYC).", "r²SCAN single point with band energies (16 atoms, 1,152 k-points, bands at 111 k-points, spin-polarised): 3.0 min on 16 vCPUs (Intel Xeon).", "Together these used 3.3 vCPU-hours."]}}